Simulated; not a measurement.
{"formula": "Ag6Cl5F", "space_group": "C2/m", "property": "electric field gradients and quadrupole couplings", "method": {"name": "r²SCAN", "program": "dft", "known_error": "In our tests on 74 crystals, 83 quadrupole couplings of various elements lay typically 10% from the measured ones, and within 25% four times in five, though small ones can be far off."}, "notes": ["The gradients are for atoms at rest. Vzz is the tensor's principal value of largest size. A coupling is the size of eQVzz/h, for the isotope's tabulated quadrupole moment Q (Stone, IAEA, INDC(NDS)-0833, 2021). A site's number counts its element's sites in the structure's order.", "The remaining notes are on the crystal's structure and ground state.", "r²SCAN puts Cu's and Ag's filled d levels too high, so such a compound's gap is typically 1 to 2 eV too narrow, and can close."], "values": {"sites": {"Ag1": {"Vzz_1e21_V_per_m2": 2.33, "asymmetry": 0.17}, "Ag2": {"Vzz_1e21_V_per_m2": 2.35, "asymmetry": 0.14}, "Cl1": {"Vzz_1e21_V_per_m2": 5.22, "asymmetry": 0.58, "Vzz_axis": "at 41° to its shortest bond (to Ag)", "isotope": "35Cl", "quadrupole_coupling_size_MHz": 10.3, "highest_NQR_line_MHz": 5.43}, "Cl2": {"Vzz_1e21_V_per_m2": 3.02, "asymmetry": 0.39, "Vzz_axis": "at 27° to its shortest bond (to Ag)", "isotope": "35Cl", "quadrupole_coupling_size_MHz": 5.96, "highest_NQR_line_MHz": 3.06}, "Cl3": {"Vzz_1e21_V_per_m2": -2.94, "asymmetry": 0.05, "Vzz_axis": "at 57° to its shortest bond (to Ag)", "isotope": "35Cl", "quadrupole_coupling_size_MHz": 5.8, "highest_NQR_line_MHz": 2.9}, "F": {"Vzz_1e21_V_per_m2": -0.21, "asymmetry": 0.23}}}, "structure": {"cell": {"a": 6.676, "b": 11.513, "c": 6.659, "beta": 109.48}, "sites": [["Ag", "4i", 0.2713, 0, 0.7341], ["Ag", "8j", 0.2333, 0.3463, 0.7374], ["Cl", "2a", 0, 0, 0], ["Cl", "4g", 0, 0.3329, 0], ["Cl", "4h", 0, 0.1676, 0.5], ["F", "2d", 0, 0.5, 0.5]], "relaxed_in": "r²SCAN", "starting_structure": "a calculated one from the Alexandria database"}, "ground_state": {"method": "r²SCAN", "program": "dft", "energy_above_hull_meV_per_atom": 4, "magnetic_order": "none"}, "notes_on_the_results": {"notes": ["By Löwdin's projections, Cl1's p orbital along the axis of Vzz holds 1.82 electrons, and the two across it 1.89 each on average; Cl2's p orbital along the axis of Vzz holds 1.84 electrons, and the two across it 1.88 each on average; Cl3's p orbital along the axis of Vzz holds 1.88 electrons, and the two across it 1.85 each on average. These counts move charge from anions to cations, so they compare only between sites with like neighbours, and to about 0.03 electron. In our tests an imbalance of under 0.2 electron followed the gradient poorly."]}, "run_times": {"this_property": ["r²SCAN single point with electric field gradients (12 atoms, 180 k-points): 34 s on 4 vCPUs (Intel Xeon).", "r²SCAN single point (12 atoms, 180 k-points): 44 s on 4 vCPUs (Intel Xeon).", "Together these used 5.2 vCPU-minutes."]}}